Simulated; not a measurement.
{"material": "amorphous As₁₉Ge₉S₇₂", "family": "infrared chalcogenide glasses", "design": {"base": "S", "second": "As", "second_percent": 19, "third": "Ge", "third_percent": 9, "fourth": null, "fourth_percent": 0}, "nominal_atomic_percent": {"As": 19.0, "Ge": 9.0, "S": 72.0}, "method": "One cell of this glass, which learned potentials quenched from the melt and DFT then relaxed. One cell's values scatter about the glass's. The melts were cooled under a load, which was chosen to bring six trial glasses near their measured densities. So fast a quench leaves more disorder than a real glass has, and the composition may really crystallise or unmix. VASP then calculated the cells in r²SCAN+rVV10 at one k-point, without spin. A cell counts as relaxed if no force is over 0.15 eV/Å. A learned potential proposes how the ions follow a strain or a field, and directions in which it slides are pinned. That can leave one cell's modulus a fifth too high. The moduli are Voigt's averages, an upper bound. Neighbours are counted within 0.4 Å of the sum of their covalent radii but not across four-membered rings, and their means are over the atoms. The mean bond length averages each kind of bond's median. The formation energy is from the elements' crystals and molecules, whose runs had their own cutoff and k-meshes, with no correction. The electrons' responses are plain r²SCAN's. The spectrum is of independent electrons on a finer mesh, with the empty bands raised by HSE06's shift. Tauc's line is fitted where α is 100,000 to 400,000 per cm. The index is at 1550 nm, from that spectrum alone. The index leaves out the defects' absorption, below the Tauc gap or under 0.25 eV in r²SCAN. A nearly gapless cell's index can be a fifth from the others'.", "check_against_measurements": {"summary": "Against measurements on chalcogenide films and glasses, this method's mean error, and its root-mean-square error in a change, were: density 3% low and 4% (32 cases, and 1 with no value); Young's modulus 14% low and 20% (32 cases); index 7% high and 11% (18 cases); dielectric constant κ 4% high and 24% (8 cases, and 2 with no value); Tauc gap 22% low and 29% (27 cases). Over amorphous materials of all sorts, they were 1% high and 2% for 50 bond lengths, and 1% high and 13% for 53 coordination numbers. Between like materials the Tauc gap did no better than predicting no change. There were too few cases to judge dielectric constant κ. No formation energy or thermal conductivity was compared.", "properties": {"density": {"bar": "met", "least_change_taken_as_resolved": "10%"}, "Young's modulus": {"bar": "missed, with an error in a change of 20%, against a bar of 13% and 44% for predicting no change", "least_change_taken_as_resolved": "22%"}, "refractive index": {"bar": "missed, with an error in a change of 11%, against a bar of 3.5% and 22% for predicting no change", "least_change_taken_as_resolved": "13%"}, "mean bond length": {"bar": "missed, with an error in a change of 2.7% among films, against a bar of 2% and 22% for predicting no change", "least_change_taken_as_resolved": "4%"}, "mean coordination number": {"bar": "missed, with an error in a change of 13% (15% among films), against a bar of 10% and 69% for predicting no change", "least_change_taken_as_resolved": "17%"}}, "failed": {"Tauc gap, between like materials": "an error in a change of 29%, against a bar of 9% and 24% for predicting no change"}}, "atoms_in_the_cell": {"As": 20, "Ge": 9, "S": 74}, "density_g_per_cm3": 2.712, "youngs_modulus_gpa": 8.757, "mean_coordination": 2.369, "mean_bond_length_angstrom": 2.217, "formation_energy_ev_per_atom": -0.104, "static_dielectric_constant": 6.228, "refractive_index": 2.199, "tauc_gap_ev": 2.469, "bulk_modulus_gpa": 10.07, "shear_modulus_gpa": 3.231, "electronic_dielectric_constant": 4.849, "hse06_gap_between_levels_at_gamma_ev": 2.68, "failures": [], "structure_from_the_learned_potential": {"cubic_cell_side_angstrom": 13.958, "positions_angstrom": {"As": [[11.001, 12.445, 5.791], [13.345, 1.756, 4.409], [11.973, 3.822, 6.891], [0.017, 8.818, 10.254], [1.019, 10.177, 13.392], [9.93, 5.544, 3.207], [1.863, 8.835, 6.824], [13.199, 5.207, 4.158], [12.284, 7.624, 0.125], [9.753, 13.255, 8.986], [10.544, 4.902, 0.109], [6.349, 5.503, 6.217], [12.633, 6.724, 10.586], [3.992, 11.644, 6.922], [2.055, 6.178, 9.61], [7.726, 1.528, 13.105], [5.368, 3.909, 10.754], [8.292, 5.663, 11.587], [12.933, 1.189, 10.364], [6.28, 9.712, 8.344]], "Ge": [[5.741, 6.732, 13.584], [1.045, 2.011, 12.365], [4.461, 1.263, 12.595], [7.669, 2.903, 4.52], [4.757, 1.206, 5.298], [7.897, 0.49, 6.852], [2.862, 7.466, 12.844], [10.901, 9.017, 8.623], [9.044, 12.684, 0.651]], "S": [[6.584, 6.225, 4.034], [8.278, 12.344, 7.474], [0.487, 8.068, 5.153], [5.942, 10.505, 4.173], [12.745, 3.364, 2.936], [10.755, 6.922, 9.327], [8.095, 4.035, 6.359], [2.898, 6.121, 4.959], [0.812, 0.142, 11.157], [13.275, 10.23, 11.838], [4.895, 7.213, 11.607], [12.367, 0.06, 3.255], [5.827, 1.504, 0.373], [7.121, 12.16, 13.611], [1.5, 1.204, 1.667], [5.781, 0.972, 7.254], [8.434, 9.465, 11.024], [5.485, 2.896, 4.024], [13.649, 3.229, 11.092], [4.646, 9.503, 2.852], [7.458, 4.239, 9.988], [3.681, 7.423, 6.359], [9.083, 0.929, 0.879], [0.081, 4.286, 6.057], [7.553, 13.439, 12.075], [7.63, 7.031, 7.267], [12.771, 5.424, 0.18], [1.493, 5.999, 11.799], [9.74, 9.912, 2.093], [12.03, 13.362, 13.362], [10.093, 4.325, 11.882], [9.906, 7.04, 0.073], [8.409, 7.078, 3.907], [13.88, 5.959, 8.847], [4.212, 13.348, 4.05], [5.456, 1.599, 10.649], [9.223, 1.462, 8.338], [11.406, 0.914, 12.129], [3.816, 6.491, 0.707], [7.099, 4.957, 13.454], [11.61, 1.891, 5.923], [0.023, 1.836, 0.397], [9.914, 9.223, 6.606], [2.768, 1.907, 6.061], [5.992, 12.426, 3.524], [12.291, 8.067, 2.395], [3.484, 12.76, 0.647], [8.794, 3.688, 2.761], [2.637, 13.138, 8.089], [11.708, 12.779, 7.924], [11.849, 10.017, 2.072], [6.378, 7.501, 8.836], [3.608, 13.127, 12.581], [4.509, 4.248, 8.671], [2.427, 10.64, 5.626], [1.874, 7.422, 3.764], [2.509, 4.019, 9.029], [12.979, 12.645, 4.667], [1.598, 13.111, 1.343], [13.014, 9.65, 8.405], [0.981, 8.132, 0.376], [10.631, 11.88, 13.225], [11.345, 10.199, 5.529], [6.784, 10.488, 10.452], [9.246, 11.783, 2.71], [5.455, 9.74, 1.003], [4.086, 10.219, 8.702], [2.841, 9.623, 12.187], [1.762, 0.163, 6.534], [10.11, 10.377, 10.242], [8.419, 0.811, 4.713], [6.93, 8.348, 0.67], [2.992, 2.934, 12.826], [11.161, 5.507, 5.266]]}}, "structure_relaxed_by_dft": {"cubic_cell_side_angstrom": 14.045, "positions_angstrom": {"As": [[11.088, 12.6, 5.713], [13.337, 1.879, 4.482], [12.337, 3.983, 7.048], [0.133, 9.029, 10.305], [0.681, 10.166, 13.637], [9.493, 5.056, 3.038], [1.831, 8.864, 6.818], [13.421, 5.323, 4.368], [12.367, 7.52, 0.348], [9.768, 13.432, 8.854], [10.945, 4.268, 0.096], [6.406, 5.691, 6.13], [12.946, 6.872, 10.547], [4.004, 11.596, 7.144], [2.267, 6.225, 9.534], [7.814, 1.539, 13.237], [5.448, 3.98, 10.629], [8.295, 5.625, 11.78], [13.044, 1.309, 10.483], [6.372, 9.681, 8.365]], "Ge": [[5.744, 6.707, 13.651], [1.117, 2.16, 12.456], [4.554, 1.359, 12.672], [7.215, 2.905, 4.357], [4.513, 1.032, 5.501], [7.847, 0.524, 6.716], [3.064, 7.549, 12.696], [11.087, 9.233, 8.71], [9.21, 12.817, 0.727]], "S": [[6.635, 6.739, 4.093], [8.366, 12.477, 7.308], [0.503, 8.223, 5.095], [5.952, 10.457, 4.178], [12.878, 3.543, 3.031], [11.001, 7.112, 9.425], [8.05, 4.13, 6.014], [2.893, 6.297, 4.728], [0.844, 0.265, 11.275], [13.248, 10.291, 11.937], [5.07, 7.558, 11.683], [12.35, 0.222, 3.238], [5.889, 1.429, 0.406], [7.339, 12.239, 13.679], [1.618, 1.3, 1.633], [5.744, 0.847, 7.333], [8.599, 9.567, 11.031], [4.983, 2.858, 4.294], [13.805, 3.361, 11.139], [4.816, 9.586, 2.661], [7.577, 4.405, 9.978], [3.552, 7.331, 6.406], [9.149, 0.989, 0.955], [0.362, 4.207, 6.081], [7.743, 13.551, 12.174], [7.837, 6.949, 7.365], [12.965, 5.367, 0.072], [1.623, 6.136, 11.741], [9.733, 9.986, 2.011], [12.199, 13.676, 13.585], [10.111, 4.262, 12.003], [9.695, 5.953, 0.92], [8.616, 7.026, 3.929], [0.141, 6.235, 8.717], [4.187, 13.29, 4.153], [5.654, 1.686, 10.76], [9.147, 1.528, 8.198], [11.549, 1.081, 12.31], [3.74, 6.608, 0.586], [6.806, 4.766, 13.322], [11.638, 2.111, 5.977], [0.141, 2.028, 0.441], [10.002, 9.416, 6.73], [2.532, 1.553, 6.433], [6.058, 12.438, 3.757], [12.108, 7.928, 2.625], [3.531, 12.908, 0.547], [7.645, 3.91, 2.428], [2.486, 12.85, 8.359], [11.759, 12.963, 7.856], [11.841, 9.869, 2.136], [6.606, 7.495, 8.901], [3.653, 13.326, 12.578], [4.606, 4.155, 8.513], [2.596, 10.63, 5.66], [1.969, 7.771, 3.7], [2.638, 4.031, 9.043], [13.011, 12.79, 4.503], [1.658, 13.297, 1.25], [13.198, 9.907, 8.496], [0.54, 8.022, 0.357], [10.906, 12.093, 13.464], [11.405, 10.319, 5.563], [6.939, 10.553, 10.431], [9.33, 11.829, 2.758], [5.887, 9.71, 0.931], [4.164, 10.043, 8.797], [2.691, 9.756, 12.668], [1.584, 13.811, 6.808], [10.261, 10.57, 10.34], [8.215, 0.917, 4.536], [7.125, 8.07, 0.736], [3.104, 3.047, 12.884], [11.578, 5.66, 5.679]]}}, "run_times": ["melt and quench on a learned NEP in LAMMPS, and an anneal on PET-MAD-S 1.6, 6 runs (97 to 103 atoms): 1,032 to 1,153 s each on 4 vCPUs (AMD EPYC).", "r²SCAN+rVV10 relaxation in VASP, 6 runs (97 to 103 atoms): 446 to 1,029 s each on 16 vCPUs (AMD EPYC, Intel Xeon).", "r²SCAN response to a field in VASP, with no result: 94 s on 16 vCPUs (AMD EPYC).", "r²SCAN+rVV10 elastic constants in VASP, 5 runs (97 to 103 atoms): 625 to 1,144 s each on 16 vCPUs (AMD EPYC).", "HSE06 levels in VASP, 4 runs (97 to 103 atoms): 158 to 1,031 s each on 16 vCPUs (AMD EPYC, Intel Xeon).", "r²SCAN optical spectrum in VASP, 4 runs (97 to 103 atoms): 455 to 755 s each on 16 vCPUs (AMD EPYC, Intel Xeon).", "r²SCAN response to a field in VASP, 3 runs (97 to 103 atoms): 1,241 to 2,717 s each on 16 vCPUs (AMD EPYC, Intel Xeon).", "r²SCAN+rVV10 force constants in VASP, 3 runs (97 to 103 atoms): 491 to 656 s each on 16 vCPUs (AMD EPYC).", "r²SCAN+rVV10 elastic constants in VASP, with no result: 893 s on 16 vCPUs (AMD EPYC)."]}